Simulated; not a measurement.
{"formula": "Ti4MoNi3", "space_group": "Pmmm", "property": "plasma frequency and Fermi velocity", "method": {"name": "r²SCAN", "program": "The DFT code and BoltzTraP2 26.3.1", "known_error": "In our tests on 28 metals, its plasma frequencies missed the measured ones by 13% in the median and were mostly too high, most of all in the magnets Fe and FeSn, at 1.7 and 2.6 times the measured."}, "notes": ["BoltzTraP2 interpolated the bands from 2887 irreducible k-points. The sums over the Fermi surface are at 300 K, without spin–orbit coupling. The plasma frequency is Drude's, unscreened. All electrons are taken to have one mean free path λ, which isn't calculated. Correlations that make electrons heavier are left out.", "These are the figures of the magnetic order that is given, and can change much with that order.", "The remaining notes are on the crystal's structure and ground state.", "r²SCAN can give a metal moments that are too large, or that the real one lacks, and can choose the wrong order."], "values": {"plasma_frequency_eV": 3.31, "rms_fermi_velocity_1e5_m_per_s": 2.45, "resistivity_times_mean_free_path_1e-16_ohm_m2": 12.5, "lowest_plasma_frequency_eV": 2.74, "highest_plasma_frequency_eV": 3.69, "resistivity_times_mean_free_path_along_best_axis_1e-16_ohm_m2": 10.4, "resistivity_times_mean_free_path_along_worst_axis_1e-16_ohm_m2": 17.1}, "structure": {"cell": {"a": 3.141, "b": 4.228, "c": 8.388}, "sites": [["Ti", "1a", 0, 0, 0], ["Ti", "1c", 0, 0, 0.5], ["Ti", "2r", 0, 0.5, 0.2537], ["Mo", "1f", 0.5, 0.5, 0], ["Ni", "1h", 0.5, 0.5, 0.5], ["Ni", "2s", 0.5, 0, 0.2598]], "relaxed_in": "r²SCAN", "starting_structure": "a calculated one from the Alexandria database"}, "ground_state": {"method": "r²SCAN", "program": "dft", "energy_above_hull_meV_per_atom": 40, "magnetic_order": "antiferromagnetic"}, "notes_on_the_results": {"notes": ["The plasma frequency is 3.69 eV along b, 3.41 along a and 2.74 along c, with a root mean square of 3.31. On their own k-mesh, these sums have 0.97 states per eV and atom at the Fermi level.", "The resistivity times λ is 10.4 × 10⁻¹⁶ Ω m² along b, 11.7 along a and 17.1 along c, with a harmonic mean of 12.5."]}, "run_times": {"this_property": ["r²SCAN single point with band energies, 19 runs (16 atoms, 384 k-points, spin-polarised): from 56 s (bands at 65 k-points) to 3.0 min (bands at 361 k-points) on 16 vCPUs (Intel Xeon), summing to 37 min.", "BoltzTraP2, band interpolation and Boltzmann transport, 5 runs (16 atoms, 26 bands): from 6 s (65 irreducible k-points) to 59 s (2,887 irreducible k-points) on 4 vCPUs (AMD EPYC), summing to 91 s.", "Together these used 9.9 vCPU-hours."]}}